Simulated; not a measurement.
{"formula": "Ag2Ga3Al3", "space_group": "C2/m", "property": "Bader charges", "method": {"name": "r²SCAN, with Bader's analysis of the density", "program": "our DFT code", "known_error": "In our tests on over 100 crystals, our DFT code's and VASP's mean charges of an element differed by 0.01 e in the median, and by about 0.3 e at most, in perchlorates, where our DFT code's match a calculation with all the electrons."}, "notes": ["Sites are numbered by element in the order of the structure's list, and are given only where an element's atoms differ by 0.05 e or more.", "A Bader charge is not an oxidation state: in a salt it's usually smaller, and in an alloy it also counts how the atoms share the space.", "Our own script averages the atoms' charges, and gives any maximum of the density on a bond between two like atoms of a non-metal or metalloid to those atoms.", "Electrons between the atoms, as in an electride, count as an atom's unless the density has a maximum there."], "values": {"mean_charges_e": {"Ag": -0.62, "Ga": -0.28, "Al": 0.7}, "charges_of_unlike_sites_e": {"Ga1": -0.34, "Ga2": -0.25, "Al1": 0.81, "Al2": 0.64}, "mean_basin_volumes_Å3": {"Ag": 20.7, "Ga": 18.4, "Al": 14.1}}, "structure": {"cell": {"a": 11.509, "b": 4.92, "c": 5.336, "beta": 113.1}, "sites": [["Ag", "4i", 0.2539, 0, 0.3146], ["Ga", "2a", 0, 0, 0], ["Ga", "4i", 0.1229, 0, 0.6748], ["Al", "2d", 0, 0.5, 0.5], ["Al", "4i", 0.3755, 0, 0.9039]], "relaxed_in": "r²SCAN", "starting_structure": "a calculated one from the Alexandria database"}, "ground_state": {"method": "r²SCAN", "program": "our DFT code", "energy_above_hull_meV_per_atom": 145, "magnetic_order": "none"}, "run_times": {"this_property": ["Our DFT code, r²SCAN single point with Bader charges (8 atoms, 640 k-points): 13 s on 16 vCPUs (Intel Xeon)."]}}